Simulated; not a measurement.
{"material": "YPb₃ on Ga₂AsP(110)", "family": "metallic compounds on III–V and II–VI semiconductors", "design": {"semiconductor": "Ga2AsP", "face": "(110)", "contact": "YPb3"}, "name": "YPb₃ on Ga₂AsP(110)", "semiconductor": "Ga2AsP", "semiconductor_face": "(110)", "contact": "YPb3", "contact_structure": "relaxed from COD 1522335", "contact_space_group": "Pm-3m", "spin": "none, so any magnetic order is left out", "terminating_element": null, "segregated_element": null, "method": "Periodic cells of alternating semiconductor and contact, each with two interfaces and its own orientation of the contact, which takes the strain. The learned potential PET-MAD chose each cell's endings and arrangement. Our DFT code then relaxed all but the semiconductor's middle in r²SCAN (PAW, 480 eV). A barrier joins r²SCAN's Fermi level to the bulk's HSE06 band edges through the electrostatic potential in that middle, with spin–orbit coupling in the valence edge. It and the interface energy are means of the cell's two interfaces. The interface energy is against the bulk semiconductor and the strained contact, whose strain energy is the learned potential's, at the chemical potentials given, which are in the middle of any range that is left free, and against the pure element for any added atoms. That with no reservoir has each cell at the potentials that favour it least, of those that the two crystals allow with the difference between the two mixed elements held as given. A relaxation has settled once its forces are under 0.12 eV/Å and the next step promises under 0.03 eV, or once they are under 0.35 eV/Å and two steps have gained under 0.03 eV.", "check_against_measurements": {"summary": "This method failed its comparison with measurements on such contacts. Against 47 published barriers of cleanly laid contacts on III–V crystals, nearly all pure metals and two on an antimony-covered face, it was 0.30 eV off (root mean square), and 0.19 eV too low on average. The difference between two contacts on one crystal was 0.22 eV off, which is worse than the 0.17 eV of predicting none, though the difference between two semiconductors under one metal did beat that. These compounds, the ordered alloys and interface energies are unchecked. So these values are this method's, and aren't known to be a real contact's.", "properties": {}}, "notes": ["arsenic's chemical potential is against its layers as r²SCAN relaxed them, which lie much further apart than in grey arsenic", "every interface is clean and at 0 K; the search lets the outer 3 to 4 Å of each crystal mix, which for a reactive metal can take up most or all of the contact, as that may be only 11 Å thick", "the search is short and can miss the lowest arrangement, and the barriers have no image lowering or band bending", "the k-mesh is shifted to leave out the zone's centre, so states at a band's very edge aren't sampled; a negative barrier means that the Fermi level lies in the band, and its size is rough", "VASP supplied the band edges' small steps from the k-mesh to the true extrema, and the spin–orbit shift", "the two mixed elements' chemical potentials differ as the energies of formation of GaAs and GaP do, or as nearly as the contact allows", "Ga₂AsP is an ordered crystal, which stands for the alloy with equal parts"], "caution": "Some of these results are doubtful; see the notes after them.", "electron_barrier_eV": 0.93, "hole_barrier_eV": 0.87, "hse06_band_gap_eV": 1.81, "interface_energy_J_per_m2": -0.06, "interface_energy_with_no_reservoir_J_per_m2": 0.53, "values_are": "means over the cells", "cells_without_a_result": 0, "barrier_standard_error_eV": 0.39, "barrier_standard_error_is": "from the difference between a cell's two interfaces", "chemical_potentials_against_the_elements_eV": {"Ga": -0.44, "As": -0.44, "P": -0.59, "Y": -0.75, "Pb": -0.25}, "cells": [{"contact_face": "(110)", "contact_strains_percent": [-0.9, -1.0], "area_angstrom2": 65.6, "formula": "As21Ga36P18Pb25Y13", "electron_barrier_eV": 0.93, "hole_barrier_eV": 0.87, "interface_energy_J_per_m2": -0.06, "rough_electron_barriers_at_the_semiconductors_upper_and_lower_faces_from_the_field_in_its_middle_eV": [0.54, 1.33], "k_mesh": [4, 4, 1], "largest_force_eV_per_angstrom": 0.066, "relaxation_settled": true, "thickest_mixed_layer_angstrom": 1.3, "contact_atoms": 38, "contact_atoms_over_3.6_angstrom_from_the_semiconductors": 27, "structure_from_the_learned_potential": {"lattice_angstrom": [[3.93, 5.561, 0.0], [-7.861, 5.561, 0.0], [-3.611, -1.417, 41.889]], "species": ["Pb", "Pb", "Pb", "Pb", "Y", "Pb", "Y", "Y", "Ga", "As", "As", "As", "Ga", "P", "Ga", "P", "P", "Ga", "Ga", "Ga", "Ga", "Ga", "As", "As", "As", "Ga", "P", "Ga", "P", "Ga", "P", "As", "Ga", "As", "Ga", "As", "Ga", "Ga", "P", "Ga", "P", "Ga", "P", "As", "Ga", "As", "Ga", "As", "Ga", "Ga", "P", "Ga", "P", "Ga", "P", "As", "Ga", "As", "Ga", "As", "Ga", "Ga", "P", "Ga", "P", "Ga", "P", "As", "As", "Ga", "Ga", "Ga", "As", "Ga", "Ga", "P", "P", "P", "Ga", "Y", "As", "As", "Ga", "Y", "Y", "As", "Pb", "Y", "Pb", "Pb", "Pb", "Pb", "Pb", "Y", "Pb", "Y", "Pb", "Pb", "Pb", "Pb", "Pb", "Y", "Pb", "Y", "Pb", "Pb", "Pb", "Pb", "Pb", "Y", "Pb", "Y", "Pb"], "cartesian_positions_angstrom": [[-0.913, 9.115, -15.615], [-2.97, 6.758, -15.517], [-0.804, 0.932, -15.387], [1.352, 3.655, -15.333], [-1.841, 4.096, -14.164], [0.268, 6.698, -13.726], [-5.915, 5.698, -13.631], [-2.734, 7.553, -12.315], [-5.791, 8.253, -12.033], [-4.043, 10.074, -12.111], [-3.823, 4.622, -12.025], [-0.014, 4.05, -11.911], [-2.166, 2.679, -11.617], [-5.848, 7.037, -9.856], [-3.881, 11.206, -9.943], [-1.903, 6.987, -9.786], [1.897, 6.878, -9.747], [-0.067, 5.492, -9.855], [-3.889, 5.662, -9.775], [-5.874, 8.307, -7.856], [-1.96, 8.309, -7.846], [-1.985, 2.709, -7.815], [-3.916, 9.764, -7.933], [-3.924, 4.173, -7.858], [-0.01, 4.124, -7.852], [-3.924, 5.615, -5.894], [-1.964, 6.958, -5.887], [0.013, 0.034, -5.922], [-5.886, 6.954, -5.894], [-0.014, 5.594, -5.904], [1.96, 6.922, -5.873], [-3.93, 4.171, -3.931], [-1.965, 8.293, -3.931], [-3.93, 9.732, -3.931], [-5.896, 8.293, -3.931], [0.0, 4.171, -3.931], [-1.965, 2.732, -3.931], [-3.93, 5.61, -1.965], [-1.965, 6.951, -1.965], [0.0, 0.049, -1.965], [-5.896, 6.951, -1.965], [0.0, 5.61, -1.965], [1.965, 6.951, -1.965], [-3.93, 4.171, 0.0], [-1.965, 8.293, 0.0], [-3.93, 9.732, 0.0], [-5.896, 8.293, 0.0], [0.0, 4.171, 0.0], [-1.965, 2.732, 0.0], [-3.93, 5.61, 1.965], [-1.965, 6.951, 1.965], [0.0, 0.049, 1.965], [-5.896, 6.951, 1.965], [0.0, 5.61, 1.965], [1.965, 6.951, 1.965], [-3.93, 4.171, 3.931], [-1.965, 8.293, 3.931], [-3.93, 9.732, 3.931], [-5.896, 8.293, 3.931], [0.0, 4.171, 3.931], [-1.965, 2.732, 3.931], [-3.943, 5.607, 5.879], [-1.964, 6.915, 5.865], [-0.028, 0.03, 5.888], [-5.928, 6.924, 5.89], [0.029, 5.604, 5.937], [1.981, 6.967, 5.889], [-3.963, 4.13, 7.811], [-3.983, 9.678, 7.833], [-1.933, 2.802, 7.798], [-2.015, 8.284, 7.768], [-5.922, 8.228, 7.85], [0.046, 4.224, 8.05], [-3.868, 5.516, 9.778], [-4.062, 10.985, 9.87], [-1.816, 1.559, 9.787], [-5.96, 6.818, 9.843], [-2.052, 7.039, 9.734], [0.024, 5.978, 9.975], [0.307, 3.187, 11.189], [-3.95, 4.008, 11.794], [-4.262, 9.658, 11.953], [-2.351, 2.111, 12.27], [-5.972, 5.82, 12.424], [-2.119, 7.738, 12.353], [-0.089, 5.65, 12.534], [-3.113, 5.311, 14.27], [2.37, 5.365, 14.226], [0.608, 2.412, 14.396], [-6.073, 5.195, 15.695], [-4.227, 7.986, 15.686], [-2.452, 2.582, 15.85], [-0.399, 5.283, 16.07], [0.633, 2.312, 17.714], [2.59, 5.157, 17.601], [-3.368, 5.207, 17.883], [-1.408, 8.01, 17.626], [-6.279, 5.166, 19.484], [-4.299, 8.006, 19.39], [-2.377, 2.391, 19.365], [-0.368, 5.216, 19.394], [2.52, 5.206, 21.085], [0.583, 2.409, 21.098], [-1.356, 7.951, 21.249], [-3.34, 5.186, 21.223], [-4.343, 7.971, 22.864], [-6.326, 5.173, 22.877], [-0.408, 5.185, 22.938], [-2.378, 2.368, 22.943], [0.527, 2.385, 24.469], [2.47, 5.163, 24.674], [-3.349, 5.181, 24.634], [-1.314, 7.948, 24.591]]}, "structure_relaxed_in_r2scan": {"lattice_angstrom": [[3.93, 5.561, 0.0], [-7.861, 5.561, 0.0], [-3.578, -1.487, 41.961]], "species": ["Pb", "Pb", "Pb", "Pb", "Y", "Pb", "Y", "Y", "Ga", "As", "As", "As", "Ga", "P", "Ga", "P", "P", "Ga", "Ga", "Ga", "Ga", "Ga", "As", "As", "As", "Ga", "P", "Ga", "P", "Ga", "P", "As", "Ga", "As", "Ga", "As", "Ga", "Ga", "P", "Ga", "P", "Ga", "P", "As", "Ga", "As", "Ga", "As", "Ga", "Ga", "P", "Ga", "P", "Ga", "P", "As", "Ga", "As", "Ga", "As", "Ga", "Ga", "P", "Ga", "P", "Ga", "P", "As", "As", "Ga", "Ga", "Ga", "As", "Ga", "Ga", "P", "P", "P", "Ga", "Y", "As", "As", "Ga", "Y", "Y", "As", "Pb", "Y", "Pb", "Pb", "Pb", "Pb", "Pb", "Y", "Pb", "Y", "Pb", "Pb", "Pb", "Pb", "Pb", "Y", "Pb", "Y", "Pb", "Pb", "Pb", "Pb", "Pb", "Y", "Pb", "Y", "Pb"], "cartesian_positions_angstrom": [[-0.907, 9.137, -15.61], [-2.978, 6.765, -15.552], [-0.782, 1.004, -15.43], [1.294, 3.769, -15.402], [-1.786, 4.149, -14.143], [0.323, 6.679, -13.702], [-5.954, 5.731, -13.642], [-2.747, 7.591, -12.306], [-5.782, 8.237, -11.98], [-4.055, 10.105, -12.1], [-3.844, 4.616, -12.026], [-0.025, 3.996, -11.865], [-2.185, 2.668, -11.628], [-5.831, 7.036, -9.808], [-3.864, 11.215, -9.939], [-1.906, 6.959, -9.784], [1.896, 6.862, -9.749], [-0.062, 5.468, -9.846], [-3.898, 5.649, -9.778], [-5.865, 8.302, -7.84], [-1.959, 8.3, -7.852], [-1.987, 2.689, -7.819], [-3.91, 9.764, -7.924], [-3.921, 4.16, -7.856], [-0.012, 4.108, -7.836], [-3.922, 5.612, -5.902], [-1.964, 6.958, -5.884], [0.019, 0.039, -5.925], [-5.88, 6.956, -5.878], [-0.015, 5.594, -5.91], [1.962, 6.92, -5.865], [-3.93, 4.171, -3.931], [-1.965, 8.293, -3.931], [-3.93, 9.732, -3.931], [-5.896, 8.293, -3.931], [0.0, 4.171, -3.931], [-1.965, 2.732, -3.931], [-3.93, 5.61, -1.965], [-1.965, 6.951, -1.965], [0.0, 0.049, -1.965], [-5.896, 6.951, -1.965], [0.0, 5.61, -1.965], [1.965, 6.951, -1.965], [-3.93, 4.171, 0.0], [-1.965, 8.293, 0.0], [-3.93, 9.732, 0.0], [-5.896, 8.293, 0.0], [0.0, 4.171, 0.0], [-1.965, 2.732, 0.0], [-3.93, 5.61, 1.965], [-1.965, 6.951, 1.965], [0.0, 0.049, 1.965], [-5.896, 6.951, 1.965], [0.0, 5.61, 1.965], [1.965, 6.951, 1.965], [-3.93, 4.171, 3.931], [-1.965, 8.293, 3.931], [-3.93, 9.732, 3.931], [-5.896, 8.293, 3.931], [0.0, 4.171, 3.931], [-1.965, 2.732, 3.931], [-3.942, 5.605, 5.883], [-1.962, 6.921, 5.869], [-0.027, 0.032, 5.887], [-5.924, 6.926, 5.886], [0.035, 5.61, 5.932], [1.985, 6.975, 5.881], [-3.955, 4.121, 7.803], [-3.985, 9.683, 7.823], [-1.91, 2.8, 7.8], [-2.016, 8.284, 7.782], [-5.931, 8.231, 7.855], [0.053, 4.25, 8.027], [-3.874, 5.493, 9.778], [-4.036, 11.001, 9.842], [-1.786, 1.575, 9.774], [-5.934, 6.811, 9.83], [-2.051, 7.007, 9.728], [0.053, 6.001, 9.974], [0.335, 3.186, 11.18], [-3.987, 3.981, 11.758], [-4.3, 9.631, 11.878], [-2.32, 2.152, 12.308], [-5.994, 5.784, 12.395], [-2.148, 7.708, 12.356], [-0.058, 5.69, 12.514], [-3.248, 5.352, 14.304], [2.348, 5.299, 14.221], [0.61, 2.4, 14.317], [-6.166, 5.212, 15.721], [-4.273, 8.009, 15.782], [-2.422, 2.557, 15.885], [-0.404, 5.392, 16.025], [0.547, 2.413, 17.601], [2.576, 5.199, 17.642], [-3.295, 5.2, 17.731], [-1.39, 8.046, 17.695], [-6.266, 5.22, 19.491], [-4.332, 7.984, 19.399], [-2.363, 2.403, 19.447], [-0.372, 5.184, 19.406], [2.541, 5.188, 21.121], [0.608, 2.408, 21.134], [-1.318, 7.94, 21.257], [-3.338, 5.214, 21.194], [-4.354, 7.951, 22.92], [-6.325, 5.176, 22.915], [-0.393, 5.172, 22.963], [-2.353, 2.347, 22.969], [0.501, 2.408, 24.662], [2.5, 5.15, 24.667], [-3.305, 5.18, 24.683], [-1.317, 7.962, 24.616]]}}], "notes_on_the_results": {"notes": ["in cell 1 the two interfaces together are rich in the semiconductor's anions, as the search could choose among a face's endings and add atoms; a real contact with fewer to draw on could have another barrier", "a negative interface energy may mean that the two crystals gain by reacting, or may come from where a free chemical potential was put in its range. The barrier is that of the arrangements found, and another search could give a different one", "the search could add or remove atoms at the chemical potentials given, as if from a reservoir, and the interface energy includes what that gained; had the two crystals been their only source, with pure elements left over or the alloy's proportions shifted, the same cells would give 0.53 J/m², or less if those elements reacted in turn"]}, "run_times": ["structure search with the learned potential PET-MAD (113 atoms): 557 s on 16 vCPUs (AMD EPYC).", "r²SCAN relaxation in our DFT code (113 atoms): 73 s on 16 vCPUs (AMD EPYC).", "r²SCAN single point in our DFT code (113 atoms): 1,151 s on 16 vCPUs (Intel Xeon)."]}